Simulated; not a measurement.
{"formula": "Tb2Ti2O5S2", "space_group": "I4/mmm", "property": "point defect", "of": {"defect": "N on S's site"}, "method": {"name": "r²SCAN supercell at one k-point, searched from several starting structures in PBEsol, relaxed in VASP, given its energies by single points in our DFT code, corrected for its size, and set against HSE06's band edges", "program": "VASP 6.6.1 for the supercells' structures, with our DFT code for their energies, our DFT code for the band edges and the permittivity, and pydefect 0.10.1 for the correction", "known_error": "Twenty-four acceptors' levels were 0.26 eV from measured ones on average, and mostly too deep; formation energies were 0.5 eV off for Schottky and Frenkel pairs, nearly all in halides, and a like calculation of neutral oxygen vacancies was 0.8 eV off. All those tests but the oxygen vacancies' had VASP's energies for the supercells, and not our DFT code's. The cells weren't relaxed again in our DFT code, which would usually change the energies only slightly."}, "notes": ["Charges from +3 to −1 were calculated, in a supercell of 99 atoms whose images lie 11.3 Å apart. There, at one mean-value k-point, away from Γ, VASP relaxed 15 defect structures with PBEsol, and then, with r²SCAN, the best at each charge that the defect held. A relaxation stops, often at its first step in the second functional, once it is predicted to gain under 4 meV more in the first or 8 meV in the second, and that gain is counted. One that runs out of steps may have up to 50 meV left. The size correction (after Kumagai and Oba) uses a static permittivity of 24 to 42 by axis.", "Aligned by the mean electrostatic potential, HSE06's valence-band top lies 0.34 eV below r²SCAN's, and its conduction-band bottom 0.47 eV above r²SCAN's, whose gap is 1.08 eV with the supercell's settings. The 4f electrons of Tb are held in the core, so any band edge, level or trapping that they would bring is left out. Unless it is said below, a deep level stays put while those edges move, so its depth changes by that edge's shift.", "The competing phases have Tb only as trivalent, so a real phase with another valence could raise the defect's least cost.", "A real Tb ion may take a hole itself, and turn tetravalent, so a state or level that has holes on other atoms may not be real.", "N₂ and O₂ are taken as no richer than at 1000 K and 1 bar, and all else is at 0 K.", "The remaining notes are on the crystal's structure and ground state.", "Tb is calculated as trivalent, with its 4f electrons held in the core, so their moment and levels are left out. Its PAW file is pslibrary's, regenerated with an added f projector that was set by agreement with VASP.", "Tb's filled 4f level can really lie above the anions' bands, and narrow the gap greatly."], "caution": "Some of these results are doubtful; see the notes after them.", "structure": {"cell": {"a": 3.778, "c": 22.951}, "sites": [["Tb", "4e", 0, 0, 0.3339], ["Ti", "4e", 0, 0, 0.0783], ["O", "2a", 0, 0, 0], ["O", "8g", 0, 0.5, 0.099], ["S", "4e", 0, 0, 0.2046]], "relaxed_in": "r²SCAN", "starting_structure": "a measured one from the Crystallography Open Database"}, "values": {"host_band_gap_eV": 1.89, "stable_charges": null, "transition_levels": [{"charges": "+3/+2", "above_valence_band_eV": null, "below_conduction_band_eV": null}, {"charges": "+2/+1", "above_valence_band_eV": null, "below_conduction_band_eV": null}, {"charges": "+1/-1", "above_valence_band_eV": null, "below_conduction_band_eV": null}], "formation_energy_with_fermi_level_at_valence_band_top_eV": {"+3": null, "+2": null, "+1": null, "-1": 3.86}, "formation_energy_with_fermi_level_in_mid_gap_eV": 2.91, "growth_for_these_energies": {"favours_the_defect": "most", "chemical_potentials_from_elements_at_0_K_eV": {"N": -1.03, "S": -1.11}, "in_equilibrium_with": ["N₂ gas at 1000 K and 1 bar", "solid Tb₂O₂S from the Materials Project", "solid TiN from the Materials Project", "solid Tb₂Ti₂O₇ from the Materials Project"]}, "unpaired_electrons": {"+3": null, "+2": null, "+1": 0, "-1": 0}}, "ground_state": {"method": "r²SCAN", "program": "our DFT code", "energy_above_hull_meV_per_atom": 0, "magnetic_order_without_4f_moments": "none"}, "notes_on_the_results": {"notes": ["The formation energies and levels are from single points in our DFT code with r²SCAN, at the same k-point, on the structures that VASP relaxed: the perfect cell's and the defect's at charges of +3, +2, +1 and −1, and also as the trapped hole distorts it. The elements' energies are our DFT code's too, as the chemical potentials are. The structures, the spins, the orbitals that decide which states count and the relaxation that follows a capture are VASP's. So are r²SCAN's own gap and band edges above. Our DFT code holds the 4f electrons of Tb in the core too, with an f projector that was set by agreement with VASP.", "At a charge of −1, it has 1 Ti at 1.88 Å, 4 Tb at 2.60 Å and 4 O at 2.66 Å, where S had 5 Tb at 2.81 to 2.97 Å, 1 Ti at 2.90 Å, 4 O at 3.07 Å and 4 S at 3.39 Å (of which 1 Tb is now 3.72 Å away and 4 S are now 3.77 Å away), and lies 0.7 Å off the site. At a charge of +2, with one unpaired electron and 70% of the atoms' spin on one N, it has 3 S at 1.70 to 3.10 Å and 2 Tb at 2.46 Å, where S had 5 Tb at 2.81 to 2.97 Å, 1 Ti at 2.90 Å, 4 O at 3.07 Å and 4 S at 3.39 Å (of which 3 Tb are now 3.36 to 4.15 Å away, 1 Ti is now 3.88 Å away, 4 O are now 3.41 to 4.05 Å away and 1 S is now 3.83 Å away), and lies 1.3 Å off the site. At a charge of +3, it has 4 S at 1.82 to 3.52 Å and 3 Tb at 2.36 to 2.99 Å, where S had 5 Tb at 2.81 to 2.97 Å, 1 Ti at 2.90 Å, 4 O at 3.07 Å and 4 S at 3.39 Å (of which 2 Tb are now 4.01 to 4.05 Å away, 1 Ti is now 4.16 Å away and 4 O are now 3.55 to 4.39 Å away), and lies 1.5 Å off the site.", "The following capture's numbers are only for information, and aren't settled, since one of its two states is never stable. At a charge of 0 the defect can capture an electron from the conduction-band bottom, which frees 1.70 eV. The atoms then move, by 2.2 amu^½ Å in mass-weighted distance, and give 0.88 eV to phonons, so the emission peaks at 0.82 eV. Of that relaxation, 0.23 eV is the correction for the cell's size, mostly for the ions' polarisation beyond it. The motion and its forces are only those within the cell. By the forces that set off that motion, the phonons' mean energy is 52 meV, and so the Huang–Rhys factor is 17. That makes the band 0.50 eV wide at half its height in the cold, and 0.58 eV at 300 K. The two states' parabolas cross 0.19 eV up, which is the classical barrier to capture without light. Any error in HSE06's gap passes into these energies. This capture is at the level (0/−1), 0.19 eV above the valence-band top and 1.70 eV below the conduction-band bottom. That isn't among the levels above, since the state at a charge of 0 misses being stable by 0.44 eV where it comes nearest. In that state the hole traps itself. 49% of its orbital is on one N, with 9% on one Ti and 9% on one O nearby. The N's bond to Ti, of 1.88 Å, lengthens by 0.27 Å, and its 4 bonds to Tb, of 2.60 Å, change by between −0.10 and +0.14 Å. The N moves 0.18 Å relative to those neighbours.", "The closed shell at a charge of +1 came out unstable beside a stable open one, from whose structure it wasn't started. So a lower form or spin of it may have been missed, and its energy and levels aren't settled.", "These numbers aren't settled, and are only for information. With the Fermi level at the valence-band top, the formation energy came out at 3.10 eV at a charge of +1.", "With the Fermi level at the valence-band top, the formation energy is 3.67 eV at a charge of 0. By these runs that charge is never stable.", "Its structure at a charge of +1 isn't described here, and may differ by bonds that are broken or made. Only the nearest neighbours are listed, so longer bonds may be left out.", "With two or more holes, this defect may have a lower structure than the search found, since the atoms around it can then bond or move in more ways than were tried. So the values that this is likeliest to change aren't given, and the others are for the structures that were found.", "The remaining notes are on the crystal's structure and ground state.", "At its size, the gap in r²SCAN is typically 20 to 40% too narrow, by our tests, and can be under half the real one."]}, "run_times": {"this_property": ["Our DFT code, r²SCAN single point (11 atoms, 72 k-points): 11 s on 4 vCPUs (AMD EPYC).", "Our DFT code, HSE06 single point with band energies (11 atoms, 147 k-points, bands at 1 k-point): 84 s on 16 vCPUs (AMD EPYC).", "Our DFT code, r²SCAN single point with band energies (11 atoms, 144 k-points, bands at 4 k-points): 11 s on 4 vCPUs (AMD EPYC).", "Our DFT code, r²SCAN DFPT Γ-point phonons, permittivity and Born charges with their ground state (11 atoms, 128 k-points, 512-point k-mesh for the field's response in a reduced basis, 1,536-point k-mesh for the sum of the electric susceptibility): 8.1 min on 16 vCPUs (AMD EPYC).", "pydefect, finite-size charge corrections, 30 runs: 2 to 6 s each on 4 vCPUs (AMD EPYC), summing to 85 s.", "Our DFT code, r²SCAN single point, 6 runs (99 atoms, 1 k-point): from 32 s (charged cell) to 93 s (spin-polarised, charged cell) on 16 vCPUs (Intel Xeon), summing to 5.5 min.", "Our DFT code, r²SCAN single point with band energies (11 atoms, 144 k-points, bands at 19 k-points): 16 s on 16 vCPUs (Intel Xeon).", "Its runs, timed or not, include those on the perfect crystal, and any on an element, but not those behind its hull of competing phases."]}}